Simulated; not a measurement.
{"formula": "CaLaBiFeO6", "space_group": "Pc", "property": "relaxed structure and formation energy", "method": {"name": "r²SCAN", "program": "dft", "known_error": "On oxides and halides in our tests, it missed measured formation enthalpies by 0.07 eV per atom and volumes by 1% on average. Its competing phases and elements may have used any of our builds. Put on one zero, their energies agreed within 0.13 meV per atom in nine of ten, but about one magnetic run in fifty ended in another state."}, "notes": ["A learned potential took the relaxation's first steps, and DFT finished it. No distortion of lower symmetry was looked for, except any that an order of spins or orbitals brings, so the crystal may be unstable against one.", "The values with spin–orbit coupling rest on a further run, with no atom moved and the spins started along c. All the others leave it out. In our tests on four compounds of Pb, formation energies lay 0.12 eV per atom below measured enthalpies on average without the coupling, and 0.03 below with it.", "The hull is built from a list of measured and predicted phases of these elements, in the same method. Most of those were relaxed by a learned potential and then loosely by DFT, which in a few left the potential's cell as it was.", "In our tests the cohesive energies of 22 transition metals missed by 0.4 eV per atom on average, and a compound carries its elements' errors in proportion.", "Without spin–orbit coupling, which lowers free atoms of Tl, Pb, Bi and Po, the cohesive energy is too high.", "The states at the Fermi level are averaged over about 0.1 eV.", "A label such as O1 counts that element's sites, in the structure's order.", "Without a U, r²SCAN can turn an insulating oxide or halide with moments into a metal.", "r²SCAN can give a metal moments that are too large, or that the real one lacks, and can choose the wrong order."], "structure": {"cell": {"a": 5.63, "b": 5.853, "c": 9.83, "beta": 124.44}, "sites": [["Ca", "2a", 0, 0.193, 0], ["La", "2a", 0.4698, 0.3036, 0.5014], ["Bi", "2a", 0.7322, 0.2466, 0.2499], ["Fe", "2a", 0.2334, 0.2488, 0.7523], ["O", "2a", -0.0001, 0.4375, 0.8056], ["O", "2a", 0.1071, 0.0324, 0.3123], ["O", "2a", 0.3569, 0.4605, 0.1928], ["O", "2a", 0.4673, 0.0617, 0.6989], ["O", "2a", 0.5806, 0.2887, 0.9867], ["O", "2a", 0.8957, 0.205, 0.5162]], "relaxed_in": "r²SCAN", "before_relaxation": {"source": "a calculated one from the Alexandria database", "space_group": "Pc", "cell": {"a": 5.686, "b": 5.912, "c": 9.945, "beta": 124.4}, "sites": [["Ca", "2a", 0, 0.1944, 0], ["La", "2a", 0.469, 0.3055, 0.5015], ["Bi", "2a", 0.733, 0.2462, 0.2503], ["Fe", "2a", 0.234, 0.2487, 0.7523], ["O", "2a", 0.0018, 0.4387, 0.8084], ["O", "2a", 0.1126, 0.0349, 0.3151], ["O", "2a", 0.3562, 0.4599, 0.1909], ["O", "2a", 0.468, 0.0642, 0.696], ["O", "2a", 0.5852, 0.2937, 0.9879], ["O", "2a", 0.8886, 0.2014, 0.5157]]}}, "values": {"formation_energy_eV_per_atom": -2.323, "energy_above_hull_meV_per_atom": 93, "cohesive_energy_eV_per_atom": 5.32, "band_gap_eV": 0.0, "states_at_fermi_level_per_eV_per_atom": 0.07, "unenhanced_sommerfeld_coefficient_mJ_per_K2_per_mol_of_atoms": 0.16, "density_g_per_cm3": 6.71, "volume_Å3_per_atom": 13.36, "magnetic_order": "ferromagnetic", "kind_of_order_is_decided_in_this_method": true, "net_moment_μB_per_formula_unit": 4.07, "formation_energy_with_spin_orbit_eV_per_atom": -2.276, "band_gap_with_spin_orbit_eV": 0.0, "states_at_fermi_level_with_spin_orbit_per_eV_per_atom": 0.07, "dimensions_of_bonding": 3, "is_polar": true, "nearest_neighbours_Å": {"Fe–O": 2.0, "Bi–O": 2.21, "Ca–O": 2.36, "La–O": 2.39}, "neighbours": {"Ca": "8 O at 2.36 to 2.93 Å [1 more O at 3.39 Å]", "La": "8 O at 2.39 to 2.89 Å [1 more O at 3.37 Å]", "Bi": "6 O at 2.21 to 2.25 Å [BiO₆ octahedron, angles 85 to 94°]", "Fe": "6 O at 2.00 to 2.04 Å [FeO₆ octahedron]", "O1 and O3": "1 Fe at 2.00 to 2.04 Å, 1 Bi at 2.24 to 2.25 Å, 1 Ca at 2.39 to 2.40 Å and 2 La at 2.68 to 2.89 Å", "O2": "1 Fe at 2.01 Å, 1 Bi at 2.22 Å, 1 La at 2.42 Å and 2 Ca at 2.60 and 2.93 Å", "O4": "1 Fe at 2.00 Å, 1 Bi at 2.21 Å, 1 La at 2.41 Å and 2 Ca at 2.67 and 2.88 Å", "O5 and O6": "1 Fe at 2.02 Å, 1 Bi at 2.23 to 2.24 Å, 1 Ca at 2.36 to 2.43 Å and 1 La at 2.39 to 2.49 Å"}, "shortest_distances_of_other_pairs_Å": {"Ca–Bi": 3.28, "Ca–Fe": 3.3, "La–Fe": 3.31, "La–Bi": 3.32, "Ca–La": 3.92}, "lowest_mixture_of_other_formulas": [{"formula": "Ca3LaFe4O12", "space_group": "Pm", "share_of_atoms": 0.444, "formation_energy_eV_per_atom": -2.405, "structure_is_by_analogy": true}, {"formula": "La3Bi5O12", "space_group": "I-43m", "share_of_atoms": 0.333, "formation_energy_eV_per_atom": -2.251, "structure_is_by_analogy": true}, {"formula": "Ca2LaBiO6", "space_group": "P2_1", "share_of_atoms": 0.167, "formation_energy_eV_per_atom": -2.647, "structure_is_from": "our own calculations"}, {"formula": "LaFeO3", "space_group": "Pnma", "share_of_atoms": 0.056, "formation_energy_eV_per_atom": -2.79, "structure_is_from": "the Materials Project"}], "energy_above_that_mixture_meV_per_atom": 93}, "notes_on_the_results": {"notes": ["Through its 8 O, Ca shares faces with 1 Bi and 1 Fe, edges with 4 La, 2 Bi and 2 Fe, and corners with 4 Ca, 2 La, 1 Bi and 1 Fe. Through its 8 O, La shares faces with 1 Bi and 1 Fe, edges with 4 Ca, 2 Bi and 2 Fe, and corners with 2 Ca, 4 La, 1 Bi and 1 Fe. Through its 6 O, Bi shares faces with 1 Ca and 1 La, edges with 2 Ca and 2 La, and corners with 1 Ca, 1 La and 6 Fe. Through its 6 O, Fe shares faces with 1 Ca and 1 La, edges with 2 Ca and 2 La, and corners with 1 Ca, 1 La and 6 Bi.", "The formation energy is relative to fcc Ca, double hcp La, rhombohedral Bi, ferromagnetic bcc Fe and O₂ molecules.", "Another structure of this formula, one from the Materials Project in space group F-43m, lies 201 meV per atom above the crystal.", "It has no gap, as the valence and conduction bands overlap, by at least 0.40 eV.", "With spin–orbit coupling it has no gap, as the valence and conduction bands, of both spins together, overlap by at least 0.41 eV. Without it there is none, as they overlap by at least 0.40 eV. The two overlaps come from different k-points, so a change in them needn't all be the coupling's."]}, "run_times": {"relaxation_and_ground_state": ["The learned potential PET-OMat, first guess at the structure, which DFT may not use (20 atoms): 12 s on 4 vCPUs (Intel Xeon).", "r²SCAN single point, 2 runs (20 atoms): 37 s (36 k-points, spin-polarised) and 52 s (96 k-points, light settings) on 4 vCPUs (Intel Xeon).", "r²SCAN single point, 21 runs (spin-polarised): from 12 s (20 atoms, 96 k-points, light settings) to 3.9 min (40 atoms, 180 k-points) on 16 vCPUs (AMD EPYC), summing to 17 min.", "r²SCAN relaxation, 4 runs (spin-polarised): from 54 s (20 atoms, 150 k-points, 5 steps) to 3.5 min (40 atoms, 80 k-points, 6 steps) on 16 vCPUs (AMD EPYC), summing to 9.4 min.", "r²SCAN single point with band energies, 3 runs (20 atoms, 350 k-points, spin-polarised): from 48 s (bands at 10 k-points) to 87 s (bands at 226 k-points) on 16 vCPUs (AMD EPYC), summing to 3.2 min.", "r²SCAN single point with density of states (20 atoms, 80 k-points, 640-point k-mesh for the density of states, spin-polarised): 33 s on 16 vCPUs (AMD EPYC).", "r²SCAN+SOC single point with density of states (20 atoms, 80 k-points, 640-point k-mesh for the density of states): 2.8 min on 16 vCPUs (AMD EPYC).", "r²SCAN+SOC single point with band energies (20 atoms, 80 k-points, bands at 15 k-points): 66 s on 16 vCPUs (AMD EPYC).", "Together these used 9.3 vCPU-hours."]}}